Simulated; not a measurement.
{"formula": "CuCo4InSe8", "space_group": "F-43m", "property": "band gap under pressure", "method": {"name": "r²SCAN, from cells of slightly less and more volume with the shape and atoms relaxed, at 0 K", "program": "dft", "known_error": "In our tests of r²SCAN on nine mostly stiff crystals without moments, the gap's dE/d ln V was on average 1.0 eV from the measured one and its dE/dP 7 meV per GPa, though a soft crystal's error per GPa can be many times that."}, "notes": ["The remaining notes are on the crystal's structure and ground state.", "r²SCAN puts Cu's and Ag's filled d levels too high, so such a compound's gap is typically 0.6 to 1.1 eV too narrow, and can close."], "caution": "Some of these results are doubtful; see the notes after them.", "values": {"gap_slope_with_pressure_meV_per_GPa": -3.3, "gap_slope_with_log_volume_eV": 0.31, "least_direct_gap_slope_with_log_volume_eV": -0.75, "hydrostatic_bulk_modulus_GPa": 92.8}, "structure": {"cell": {"a": 10.216}, "sites": [["Cu", "4a", 0, 0, 0], ["Co", "16e", 0.6277, 0.6277, 0.6277], ["In", "4c", 0.25, 0.25, 0.25], ["Se", "16e", 0.3935, 0.3935, 0.3935], ["Se", "16e", 0.8612, 0.8612, 0.8612]], "relaxed_in": "r²SCAN", "starting_structure": "a calculated one, made by putting other elements into a structure from the Materials Project or the Crystallography Open Database and relaxing it with the learned potential PET-OMat"}, "ground_state": {"method": "r²SCAN", "program": "dft", "energy_above_hull_meV_per_atom": 29, "band_gap_eV": 0.35, "magnetic_order": "none"}, "notes_on_the_results": {"notes": ["With 1% less and more volume (steps of 0.01 in ln V), and the shape and atoms relaxed, the pressure changes by +0.95 and −0.91 GPa, which is a bulk modulus of 92.8 GPa.", "The r²SCAN gap changes by −3 meV when squeezed and by +3 meV when stretched, so dE/d ln V is 0.31 eV and dE/dP is −3.3 meV per GPa.", "The least direct gap changes by +7 meV when squeezed and by −7 meV when stretched, so its dE/d ln V is −0.75 eV and its dE/dP is 8.0 meV per GPa.", "A slope of under 1 eV in the volume is within the method's error, so even its sign is unsure."]}, "run_times": {"this_property": ["r²SCAN relaxation in a fixed cell, 3 runs (14 atoms, 5×5×5 k-mesh): from 24 s (3 steps) to 33 s (4 steps) on 4 vCPUs (AMD EPYC), summing to 84 s.", "r²SCAN single point with band energies, 3 runs (14 atoms, 5×5×5 k-mesh, bands at 10 k-points): 16 to 19 s each on 4 vCPUs (AMD EPYC), summing to 54 s.", "Together these used 9.2 vCPU-minutes."]}}